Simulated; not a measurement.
{"formula": "Y2Ir2Zn3", "space_group": "C2/m", "property": "Mössbauer parameters", "of": {"nucleus": "193Ir"}, "method": {"name": "r²SCAN", "program": "dft", "known_error": "These runs use's own PAW data, which differ from the ground state's."}, "notes": ["Spin–orbit coupling is left out, which can move the gradients at and beside Ir. In our tests it moved some heavy elements' by next to nothing, and Bi's in Bi₂Se₃ by over half."], "values": {"sites": {"Ir": {"isomer_shift_mm_per_s": 1.09, "quadrupole_splitting_mm_per_s": 4.25, "Vzz_1e21_V_per_m2": 25.1, "asymmetry": 0.79, "Vzz_axis": "at 80° to its shortest bond (to Zn)"}}}, "structure": {"cell": {"a": 9.741, "b": 4.124, "c": 6.969, "beta": 112.33}, "sites": [["Y", "4i", 0.352, 0, 0.2269], ["Ir", "4i", 0.3632, 0, 0.8035], ["Zn", "2a", 0, 0, 0], ["Zn", "4i", 0.1387, 0, 0.4429]], "relaxed_in": "r²SCAN", "starting_structure": "a calculated one from the Alexandria database"}, "ground_state": {"method": "r²SCAN", "program": "dft", "energy_above_hull_meV_per_atom": 25, "magnetic_order": "none"}, "notes_on_the_results": {"notes": ["The parameters are for atoms at rest. Velocities are for the γ ray of 73 keV. The splitting has the sign of eQVzz, for the ground level's tabulated quadrupole moment Q of +751 mb (Stone, IAEA, INDC(NDS)-0833, 2021).", "By Löwdin's projections in the DFT code, Ir's d orbitals hold 8.41 electrons, and dxy + dx²−y² − (dxz + dyz)/2 − dz² is −0.04, with z along the axis of Vzz. These counts move charge from anions to cations, so they compare only between sites with like neighbours, and to about 0.03 electron. A positive imbalance makes Vzz more positive, but uneven p orbitals, which aren't counted, often outweigh it.", "The isomer shift is against Ir metal, from the density at the nucleus by a straight line that is fitted to the measured shifts of 7 sites. So few sites make the known error itself unsure, and five of them are complex ions, which we calculated in salts of our own choice."]}, "run_times": {"this_property": ["r²SCAN single point with electric field gradients (7 atoms, 3,159 k-points): 29 s on 16 vCPUs (Intel Xeon).", "r²SCAN single point with electric field gradients on a coarser k-mesh as a check (7 atoms, 1,470 k-points): 97 s on 4 vCPUs (Intel Xeon).", "r²SCAN single point (7 atoms, 720 k-points): 14 s on 16 vCPUs (AMD EPYC).", "Together these used 18 vCPU-minutes."]}}